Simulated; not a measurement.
{"film": "organosilicate glass (SiCOH) with one methyl group to three Si", "gas": "NH₃", "method": "Plane-wave PAW DFT in VASP 6.6.1, at Γ, in fixed periodic cells with one neutral molecule or atom of the gas. The learned potential PET-MAD-S 1.6, with D3, proposed the sites and paths, and chose the optimiser's steps. Any structure here was then relaxed on r²SCAN+rVV10's own forces, with a cutoff of 400 eV and VASP's standard PAW datasets for most non-metals. Those settings also gave the vibrations, and leave multiple bonds such as N₂'s about 1% too long. Energies are single points at those structures, with more accurate datasets and a cutoff of 600 eV, in r²SCAN+rVV10, rev-vdW-DF2, PBE0-D3(BJ) and r²SCAN. The last lacks long-range dispersion, and any of them may prefer another site or path than the first's. Spin is assumed to be absent. Energies have no zero-point or thermal term, unless they say so.", "cells": "The film is modelled by 5 periodic cells, with no surface, which were chosen from 12 for a low energy and a wide gap. Each was built from chosen groups, with no dangling bond, by Wooten, Winer and Weaire's bond switching on our own rough springs, at a chosen 1.72 g/cm³, so its chemistry is assumed, and a deposited film has more defects. The learned potential PET-MAD-S 1.6 then relaxed each, with or without a brief anneal, and kept whichever of 60 or more local disturbances lowered it, and r²SCAN+rVV10 relaxed it to zero stress. This case tried 5 of them, with their atoms relaxed again in VASP.", "check_against_measurements": "This case has no verdict of its own. r²SCAN+rVV10's medians, with zero-point energy, were compared with measurements by marks that were set beforehand. For He, Ne, H₂, O₂, Ar and N₂ in plain, melt-quenched amorphous SiO₂ they're 0.07 eV from silica glass's heats of solution on average, and five bind too strongly. That passes the mark of 0.1 eV, but is 64% of their mean size, so it shows little more than that they're small. SiO₂ of ordinary density that was built by bond switching does the same.", "known_errors": "These are in r²SCAN+rVV10, with percentages of the values' mean size. A case's cells scatter by 0.12 eV (33%) on average, as a standard deviation, so a median of five is itself rough. In cells of 22 films, nearly all of light elements, eight k-points, relaxing at the final settings, or single points in a second code (our DFT code) each moved the value by at most 0.006 eV (under 2%) on average, as did eight copies of the cell with one molecule, in the learned potential. A harder search from another seed found a site more than 0.05 eV lower in 1 of 30 cells, by 0.38 eV (57% of that one).", "film_alone": {"atoms_in_a_cell": {"Si": 30, "C": 10, "O": 55, "H": 30}, "density_g_per_cm3": 1.81, "median_gap_at_Γ_eV": {"r²SCAN+rVV10": 6.2, "rev-vdW-DF2": 5.37, "PBE0-D3(BJ)": 8.0, "r²SCAN": 6.34}}, "definitions": "A cell's energy of solution is that of moving one molecule or atom from the vacuum to the lowest site found in that cell, and is negative where it binds. The gas has to stay whole, with no new covalent bond, though it may bind to a metal's ion, and H₂O, NH₃, HF and H₂ to any cation. The potential relaxed it from dozens of starts in each cell, and r²SCAN+rVV10 from the lowest few of those. A real film also has rare sites that cells so small lack, which could hold the first of a gas more tightly. The gas's vibrations are harmonic, with the film held. One whose force constant is negative or under 0.05 eV/Å² is listed as soft, and is raised to that wherever it's used. The film's strain energy is that of its atoms as they stand, with the gas taken away, minus the relaxed film's. Two of the film's atoms count as bonded up to 0.33 Å beyond their covalent radii's sum, but not a metal to a metal, Si or Ge, nor two cations that only share an edge. A bond is listed as broken or made only if their distance also changes by more than 0.5 Å.", "cells_with_a_value": 5, "free_gas_in_r²SCAN+rVV10": {"bonds_Å": [1.017, 1.017, 1.018], "wavenumbers_per_cm": [1030, 1650, 1650, 3460, 3580, 3580]}, "median_energy_of_solution_eV": {"r²SCAN+rVV10": -0.45, "rev-vdW-DF2": -0.41, "PBE0-D3(BJ)": -0.42, "r²SCAN": -0.26}, "methods_with_dispersion_agree": {"on_the_sign": true, "spread_eV": 0.04, "as_a_percent_of_r²SCAN+rVV10's": 9}, "r²SCAN+rVV10's_median_with_the_gas's_zero-point_energy_eV": -0.39, "by_cell": {"cell 1": {"energy_above_the_free_gas_eV": {"r²SCAN+rVV10": -0.46, "rev-vdW-DF2": -0.42, "PBE0-D3(BJ)": -0.44, "r²SCAN": -0.27}, "r²SCAN+rVV10": {"zero-point_energy_above_the_free_gas's_eV": 0.06, "gas's_wavenumbers_per_cm": [70, 100, 130, 170, 230, 290, 1080, 1630, 1640, 3430, 3550, 3560], "gas's_bonds_Å": [1.02, 1.02, 1.021], "nearest_contacts_Å": "H···H 2.51, H···O 2.57, H···O 2.64, H···H 2.67, H···O 2.69, N···H 2.71", "gas's_Bader_charge": 0.02, "from_its_centre_to_the_untouched_film's_nearest_atom_Å": 2.68, "film's_largest_move_Å": "H 0.24", "film's_strain_energy_eV": 0.02, "film's_bonds_changed": "none", "gas's_atoms_from_its_centre_Å": "N 0.07 0.01 0.02; H -0.42 -0.68 0.59; H -0.47 0.87 0.12; H -0.05 -0.31 -0.95", "film's_atoms_within_4_Å_of_that_centre": "H 1.11 2.08 -1.40; H 2.63 -0.87 0.07; H 2.13 0.93 1.62; H -2.65 0.44 -1.36; O 0.57 -3.13 0.09; O -2.63 0.94 1.63; O -0.50 1.09 3.10; O -2.00 -2.70 0.67; C 3.10 -1.85 0.14; Si 1.94 -2.99 0.98; C 2.26 1.47 2.57; O 1.52 -2.42 2.43; C 1.47 3.09 -1.64; C -3.58 0.92 -1.03; Si -0.87 -3.81 0.31; Si -2.11 1.04 3.15; Si 0.98 0.92 3.76"}}, "cell 2": {"energy_above_the_free_gas_eV": {"r²SCAN+rVV10": -0.38, "rev-vdW-DF2": -0.33, "PBE0-D3(BJ)": -0.36, "r²SCAN": -0.16}, "r²SCAN+rVV10": {"zero-point_energy_above_the_free_gas's_eV": 0.16, "gas's_wavenumbers_per_cm": [200, 220, 250, 410, 730, 740, 1320, 1620, 1630, 3420, 3520, 3550], "gas's_bonds_Å": [1.019, 1.021, 1.023], "nearest_contacts_Å": "N···Si 2.01, H···O 2.29, H···O 2.30, N···O 2.45, N···O 2.47, H···O 2.48", "gas's_Bader_charge": 0.05, "from_its_centre_to_the_untouched_film's_nearest_atom_Å": 2.22, "film's_largest_move_Å": "H 0.46", "film's_strain_energy_eV": 1.22, "film's_bonds_changed": "none", "gas's_atoms_from_its_centre_Å": "N 0.02 0.02 -0.06; H -0.95 0.27 0.13; H 0.09 -0.99 -0.02; H 0.55 0.40 0.73", "film's_atoms_within_4_Å_of_that_centre": "Si 0.58 0.81 -1.83; O 0.56 2.24 -0.96; O -0.80 0.09 -2.39; O 1.90 -0.18 -1.76; O -0.13 -2.01 2.02; O 0.01 1.81 2.46; H -1.81 -2.48 -0.59; O 2.40 -1.27 1.90; O 2.53 1.34 1.87; O -3.04 1.18 -1.54; Si -1.63 -2.64 1.87; Si -2.31 0.42 -2.80; Si 1.26 -1.94 2.84; Si 3.37 -0.02 1.57; Si -0.30 3.60 -0.90; O -2.69 -1.44 2.15; O -1.82 3.26 -0.43; O 0.97 1.55 -3.29; C -1.86 -3.27 0.16; O 3.79 -0.07 0.02; Si 3.47 -0.43 -1.53; Si 1.55 2.29 2.71; O -2.48 1.10 2.89"}}, "cell 3": {"energy_above_the_free_gas_eV": {"r²SCAN+rVV10": -0.44, "rev-vdW-DF2": -0.41, "PBE0-D3(BJ)": -0.41, "r²SCAN": -0.25}, "r²SCAN+rVV10": {"zero-point_energy_above_the_free_gas's_eV": 0.05, "gas's_wavenumbers_per_cm": [70, 80, 110, 130, 210, 260, 1070, 1640, 1640, 3430, 3550, 3560], "gas's_bonds_Å": [1.019, 1.02, 1.021], "nearest_contacts_Å": "H···O 2.44, H···H 2.61, H···O 2.64, H···H 2.70, H···H 2.72, N···H 2.76", "gas's_Bader_charge": 0.02, "from_its_centre_to_the_untouched_film's_nearest_atom_Å": 2.8, "film's_largest_move_Å": "H 0.37", "film's_strain_energy_eV": 0.02, "film's_bonds_changed": "none", "gas's_atoms_from_its_centre_Å": "N -0.03 -0.06 0.03; H -0.63 0.42 -0.64; H 0.21 0.64 0.73; H 0.83 -0.27 -0.48", "film's_atoms_within_4_Å_of_that_centre": "H -2.28 -1.49 0.73; H 1.62 -1.36 1.93; H -0.77 -0.93 2.70; H 2.97 -0.87 0.89; O -2.56 1.55 1.29; H 0.58 -3.30 0.06; O -0.37 2.07 2.61; C 2.68 -1.10 1.92; O 2.38 0.37 -2.52; C -3.25 -1.25 1.17; O 2.19 1.62 2.68; Si -3.70 0.49 0.82; O 1.50 2.82 -2.24; Si -1.85 2.62 2.27; C -0.50 -1.05 3.75; H 0.37 -0.43 3.95"}}, "cell 4": {"energy_above_the_free_gas_eV": {"r²SCAN+rVV10": -0.54, "rev-vdW-DF2": -0.52, "PBE0-D3(BJ)": -0.5, "r²SCAN": -0.32}, "r²SCAN+rVV10": {"zero-point_energy_above_the_free_gas's_eV": 0.15, "gas's_wavenumbers_per_cm": [180, 210, 240, 340, 700, 730, 1270, 1620, 1640, 3410, 3520, 3540], "gas's_bonds_Å": [1.021, 1.021, 1.023], "nearest_contacts_Å": "N···Si 2.06, H···H 2.46, N···O 2.46, H···O 2.47, N···O 2.54, N···O 2.54", "gas's_Bader_charge": 0.07, "from_its_centre_to_the_untouched_film's_nearest_atom_Å": 2.28, "film's_largest_move_Å": "O 0.36", "film's_strain_energy_eV": 1.1, "film's_bonds_changed": "none", "gas's_atoms_from_its_centre_Å": "N 0.05 -0.04 -0.02; H -0.28 0.63 -0.72; H -0.76 -0.59 0.27; H 0.38 0.50 0.78", "film's_atoms_within_4_Å_of_that_centre": "Si 1.49 -1.28 -0.82; O 0.38 -1.38 -2.06; O 2.51 0.01 -0.64; O 1.31 -2.17 0.55; O -1.16 -2.94 0.92; O 1.51 2.95 0.14; O -0.96 3.11 -0.69; H 2.03 1.20 2.46; O 0.90 2.33 -2.34; Si 0.38 -3.17 1.38; Si 0.58 3.34 -1.11; O 2.67 -2.27 -1.55; O -3.74 0.21 1.30; H 0.88 2.42 3.06"}}, "cell 5": {"energy_above_the_free_gas_eV": {"r²SCAN+rVV10": -0.45, "rev-vdW-DF2": -0.41, "PBE0-D3(BJ)": -0.42, "r²SCAN": -0.26}, "r²SCAN+rVV10": {"zero-point_energy_above_the_free_gas's_eV": 0.05, "gas's_wavenumbers_per_cm": ["soft", 80, 120, 130, 240, 280, 1060, 1640, 1650, 3430, 3550, 3550], "gas's_bonds_Å": [1.02, 1.02, 1.021], "nearest_contacts_Å": "H···O 2.51, H···H 2.67, N···H 2.67, H···H 2.71, H···O 2.74, H···O 2.79", "gas's_Bader_charge": 0.01, "from_its_centre_to_the_untouched_film's_nearest_atom_Å": 2.63, "film's_largest_move_Å": "H 0.24", "film's_strain_energy_eV": 0.02, "film's_bonds_changed": "none", "gas's_atoms_from_its_centre_Å": "N -0.04 -0.03 -0.05; H -0.27 0.96 0.08; H -0.18 -0.47 0.86; H 0.96 -0.07 -0.25", "film's_atoms_within_4_Å_of_that_centre": "H -0.97 -1.93 -1.68; H 1.90 0.73 2.17; H -2.32 -2.06 0.66; H -3.12 -0.51 0.40; O 0.82 3.19 0.40; O 0.84 2.45 -2.11; O -1.74 1.92 -2.23; O 1.96 -1.13 -2.63; O 0.00 0.37 -3.52; Si -0.33 1.86 -3.04; C -0.68 -2.30 -2.67; C -3.17 -1.44 0.97; O -1.65 -0.52 3.18; Si 0.53 -1.15 -3.42; C 2.38 1.71 2.28; H 3.31 -1.53 1.02; Si 1.18 3.06 1.98; O -0.26 2.73 2.67; Si 1.45 3.52 -1.05; H 3.20 1.76 1.56"}}}, "run_times": ["r²SCAN+rVV10 relaxation and vibrations of the free gas, in VASP (4 atoms): 650 s on 16 vCPUs (Intel Xeon).", "single points in r²SCAN+rVV10, then rev-vdW-DF2, then r²SCAN, then PBE0-D3(BJ), in VASP, 16 runs (4 to 129 atoms): 165 to 1,964 s each on 16 vCPUs (AMD EPYC, Intel Xeon).", "r²SCAN+rVV10 relaxation of the film alone, in VASP, 12 runs (125 atoms): 247 to 966 s each on 16 vCPUs (AMD EPYC, Intel Xeon).", "the search for sites and paths with the learned potential PET-MAD-S 1.6, 5 runs (129 atoms): 6,703 to 11,695 s each on 16 vCPUs (AMD EPYC).", "r²SCAN+rVV10 relaxation of the gas at a site, in VASP, 20 runs (129 atoms): 154 to 721 s each on 16 vCPUs (AMD EPYC, Intel Xeon).", "r²SCAN+rVV10 search for the saddle at a top, in VASP, 67 runs (129 atoms): 326 to 2,773 s each on 16 vCPUs (AMD EPYC, Intel Xeon).", "r²SCAN+rVV10 relaxations from both sides of the highest top, in VASP, 5 runs (129 atoms): 1,010 to 1,895 s each on 16 vCPUs (AMD EPYC, Intel Xeon).", "single points in r²SCAN+rVV10, in VASP, 10 runs (125 atoms): 259 to 378 s each on 16 vCPUs (AMD EPYC, Intel Xeon).", "r²SCAN+rVV10 vibrations of the gas in the held film, in VASP, 10 runs (129 atoms): 942 to 1,900 s each on 16 vCPUs (AMD EPYC, Intel Xeon)."]}